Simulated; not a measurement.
{"formula": "NaSn3P3", "space_group": "Pmc2_1", "property": "electric field gradients and quadrupole couplings", "method": {"name": "r²SCAN+rVV10", "program": "dft", "known_error": "In our tests on 74 crystals, 83 quadrupole couplings of various elements lay typically 10% from the measured ones, and within 25% four times in five, though small ones can be far off."}, "notes": ["The gradients are for atoms at rest. Vzz is the tensor's principal value of largest size. A coupling is the size of eQVzz/h, for the isotope's tabulated quadrupole moment Q (Stone, IAEA, INDC(NDS)-0833, 2021). A site's number counts its element's sites in the structure's order.", "Spin–orbit coupling is left out, which can move the gradients at and beside Sn. In our tests it moved some heavy elements' by next to nothing, and Bi's in Bi₂Se₃ by over half.", "The remaining notes are on the crystal's structure and ground state.", "The gap in r²SCAN+rVV10 is typically 20 to 30% too narrow, by our tests."], "caution": "Some of these results are doubtful; see the notes after them.", "structure": {"cell": {"a": 3.887, "b": 8.624, "c": 10.995}, "sites": [["Na", "2a", 0, 0.1475, 0], ["Sn", "2a", 0, 0.1685, 0.2854], ["Sn", "2a", 0, 0.4962, 0.3596], ["Sn", "2b", 0.5, 0.2977, 0.5968], ["P", "2a", 0, 0.2495, 0.7381], ["P", "2b", 0.5, 0.0953, 0.4326], ["P", "2b", 0.5, 0.4328, 0.0055]], "relaxed_in": "r²SCAN+rVV10", "starting_structure": "a calculated one, made by putting other elements into a structure from the Materials Project or the Crystallography Open Database and relaxing it with the learned potential PET-OMat"}, "values": {"sites": {"Na": {"Vzz_1e21_V_per_m2": -0.33, "asymmetry": 0.32, "Vzz_axis": "at 56° to its shortest bond (to P)", "isotope": "23Na", "quadrupole_coupling_size_MHz": 0.835, "highest_NQR_line_MHz": 0.425}, "Sn1": {"Vzz_1e21_V_per_m2": -18.6, "asymmetry": 0.28}, "Sn2": {"Vzz_1e21_V_per_m2": -13.8, "asymmetry": 0.04}, "Sn3": {"Vzz_1e21_V_per_m2": -3.03, "asymmetry": 0.45}, "P1": {"Vzz_1e21_V_per_m2": -3.66, "asymmetry": 0.12}, "P2": {"Vzz_1e21_V_per_m2": 5.2, "asymmetry": 0.89}, "P3": {"Vzz_1e21_V_per_m2": -2.44, "asymmetry": 0.81}}}, "ground_state": {"method": "r²SCAN+rVV10", "program": "dft", "energy_above_hull_meV_per_atom": 16, "magnetic_order": "none"}, "notes_on_the_results": {"notes": ["Where the asymmetry is near 1, Vzz's sign and axis say little."]}, "run_times": {"this_property": ["r²SCAN+rVV10 single point with electric field gradients (14 atoms, 120 k-points): 21 s on 4 vCPUs (AMD EPYC)."]}}